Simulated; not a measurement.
{"formula": "MoRhP", "space_group": "Pnma", "property": "orbital make-up of the electronic states", "method": {"name": "r²SCAN, with Löwdin's projections of the states", "program": "our DFT code", "known_error": "In our tests on 61 crystals, our DFT code and VASP agreed within 0.05 eV on a centre and 1 point on a share nine times in ten, but another choice of orbitals often changes a share by 10 to 60% of itself, and typically moves a centre by 0.1 eV, or by 0.3 for an early metal's d and 0.7 for a metal's p."}, "notes": ["Our DFT code projects the states on free atoms' orbitals, made orthogonal by Löwdin's method, and our own script averages over energy, so counts and shares are approximate.", "A shell's centre is the mean energy of the middle 80% of its filled states, over all its element's atoms, and its marks are the means around their 10% and 90% points. Its count includes its share of the bonds, so a formally empty shell has one too.", "Energies are from the Fermi level, and states are counted down to −12 eV, or −17 for Mo 4d and P 3p. A shell may have gaps between its marks, so its centre is a mean and needn't be a level. Weight in a distant band can pull a mark far out, and the centre too.", "Densities of states are of both spins, and are converged to about 5%, except beside narrow peaks and in dips. Those at the Fermi level are averaged over about 0.1 eV, so beside a steep edge they take in its tail.", "The rest of the states lies in shells that aren't named, such as most elements' outer s, or in no orbital, as between the atoms. Most metals' empty p shells aren't projected on, so their neighbours' counts and shares take in part of that weight."], "values": {"filled_shells": {"Mo 4d": {"electrons_per_atom": 5.4, "centre_eV": -2.9, "lower_mark_eV": -7.1, "upper_mark_eV": -0.6}, "Rh 4d": {"electrons_per_atom": 8.1, "centre_eV": -3.89, "lower_mark_eV": -6.6, "upper_mark_eV": -1.6}, "P 3p": {"electrons_per_atom": 3.4, "centre_eV": -5.79, "lower_mark_eV": -7.6, "upper_mark_eV": -2.3}}, "states_at_the_fermi_level_per_eV_per_atom": 0.34, "mean_states_per_eV_per_atom_in_ranges_from_the_fermi_level": {"−1.5 to 0 eV": 0.58, "−0.3 to 0 eV": 0.26, "0 to 0.3 eV": 0.42, "0 to 1.5 eV": 0.72}, "shares_at_the_fermi_level_percent": {"Mo 4d": 57, "Rh 4d": 31, "P 3p": 6, "the rest": 6}, "states_at_the_fermi_level_per_eV_per_atom_of_its_element": {"Mo 4d": 0.57, "Rh 4d": 0.31, "P 3p": 0.062}}, "structure": {"cell": {"a": 5.947, "b": 3.919, "c": 6.978}, "sites": [["Mo", "4c", 0.0332, 0.25, 0.1638], ["Rh", "4c", 0.1374, 0.25, 0.5725], ["P", "4c", 0.2488, 0.25, 0.8852]], "relaxed_in": "r²SCAN", "starting_structure": "a calculated one from the Materials Project"}, "ground_state": {"method": "r²SCAN", "program": "our DFT code", "energy_above_hull_meV_per_atom": 16, "magnetic_order": "none"}, "notes_on_the_results": {"notes": ["Within 1.5 eV of the Fermi level the density of states, per eV and atom and averaged over about 0.1 eV, is highest (1.03) at +1.25 eV. Within 1.5 eV of the Fermi level it is lowest (0.25) at −0.15 eV."]}, "run_times": {"this_property": ["Our DFT code, r²SCAN single point with density of states (12 atoms, 270 k-points, 1,870-point k-mesh for the density of states): 22 s on 16 vCPUs (AMD EPYC)."]}}